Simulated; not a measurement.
{"formula": "CsAuCl4", "space_group": "C2/c", "property": "effective masses", "method": {"name": "r²SCAN+rVV10 without spin–orbit coupling or phonons, as the bare bands' conductivity masses, averaged over each edge's carriers at 300 K", "program": "The DFT code and BoltzTraP2 26.3.1", "known_error": "We have no test on the edges of a gap that may lie between d levels, whose masses depend strongly on the functional."}, "notes": ["A carrier's mass is the harmonic mean over directions.", "The distance to the next band is the least at one k-point, among the states within 0.1 eV of the edge.", "Coordinates of k are in the reciprocal axes of the conventional cell.", "The remaining notes are on the crystal's structure and ground state.", "In our tests on compounds of Rh, Ir, Pd, Pt or Au with oxygen or a halogen, the gap in r²SCAN+rVV10 was typically 30 to 50% narrower than HSE06's, which may itself be too wide."], "caution": "The crystal's structure or ground state is in some doubt; see the notes after the results.", "values": {"electron_mass_mₑ": 2.5, "electron_masses_by_direction_mₑ": {"at 2° from a": 1.1, "along b": 4.0, "at 2° from the normal to the ab plane": 19}, "electron_density_of_states_mass_mₑ": 6.0, "effective_density_of_conduction_states_at_300_K_per_cm3": 3.7e+20, "conduction_bottom_at": "zone-boundary point k = (0.5, 0.5, 0)", "distance_to_the_next_conduction_band_eV": 0.11, "hole_mass_mₑ": 2.9, "hole_masses_by_direction_mₑ": {"at 11° from the normal to the bc plane": 1.8, "along b": 3.1, "at 11° from c": 6.6}, "hole_density_of_states_mass_mₑ": 6.1, "effective_density_of_valence_states_at_300_K_per_cm3": 3.7e+20, "valence_top_at": "zone-boundary point k = (1, 0, 0)", "distance_to_the_next_valence_band_eV": 0.0}, "structure": {"cell": {"a": 13.476, "b": 6.176, "c": 9.123, "beta": 107.97}, "sites": [["Cs", "4e", 0, 0.158, 0.25], ["Au", "4c", 0.25, 0.25, 0], ["Cl", "8f", 0.0782, 0.3471, 0.9414], ["Cl", "8f", 0.2172, 0.0507, 0.6283]], "relaxed_in": "r²SCAN+rVV10", "starting_structure": "a calculated one from the Materials Project"}, "ground_state": {"method": "r²SCAN+rVV10", "program": "dft", "energy_above_hull_meV_per_atom": 0, "magnetic_order": "none"}, "notes_on_the_results": {"notes": ["The remaining notes are on the crystal's structure and ground state.", "Learned potentials relaxed some other structures of this formula and put them higher, and DFT didn't calculate them, so one may still be lower."]}, "run_times": {"this_property": ["r²SCAN+rVV10 single point with band energies, 6 runs (12 atoms, 30 k-points): from 7 s (bands at 53 k-points) to 26 s (bands at 259 k-points) on 16 vCPUs (AMD EPYC), summing to 1.8 min.", "BoltzTraP2, band interpolation and Boltzmann transport (12 atoms, 8 bands, 620 irreducible k-points): 27 s on 4 vCPUs (Intel Xeon).", "Together these used 31 vCPU-minutes."]}}